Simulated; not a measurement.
{"formula": "CuAsOSe", "space_group": "P2_1", "property": "spin–orbit splittings at the band edges", "method": {"name": "r²SCAN with spin–orbit coupling", "program": "dft", "known_error": "In our tests on 11 semiconductors with no atom heavier than tellurium, r²SCAN's split-off energies were typically 5% under the measured ones (in Carrier and Wei, arXiv:cond-mat/0403409), while its gaps are usually too narrow, and its spin splittings have had only one test against measurement (Sakano et al., arXiv:1205.3005)."}, "notes": ["The bands, and so the gap, were made self-consistent with spin–orbit coupling, with no atom moved.", "Coordinates of k are in the reciprocal axes of the conventional cell.", "The remaining notes are on the crystal's structure and ground state.", "r²SCAN puts Cu's and Ag's filled d levels too high, so such a compound's gap is typically 0.6 to 1.1 eV too narrow, and can close."], "caution": "Some of these results are doubtful; see the notes after them.", "values": {"r²SCAN_gap_without_the_coupling_eV": 0.93, "r²SCAN_gap_with_the_coupling_eV": 0.9, "valence_top_at": "near k = (0.04, 0, 0.5)", "conduction_bottom_at": "near k = (0.19, 0, 0.46)", "valence_spin_splitting_meV": 18, "valence_spin_splitting_coefficient_α_eV_Å": 0.24, "conduction_spin_splitting_meV": 22}, "structure": {"cell": {"a": 6.428, "b": 4.37, "c": 10.616, "beta": 89.7}, "sites": [["Cu", "2a", 0.028, 0, 0.0753], ["Cu", "2a", 0.3506, 0.764, 0.9642], ["As", "2a", 0.1614, 0.368, 0.4606], ["As", "2a", 0.3985, 0.1249, 0.707], ["O", "2a", 0.0958, 0.973, 0.4816], ["O", "2a", 0.3003, 0.4248, 0.6058], ["Se", "2a", 0.0804, 1.0129, 0.8377], ["Se", "2a", 0.4117, 0.9856, 0.1618]], "relaxed_in": "r²SCAN", "starting_structure": "a calculated one from the Open Quantum Materials Database"}, "ground_state": {"method": "r²SCAN", "program": "dft", "energy_above_hull_meV_per_atom": 83, "magnetic_order": "none"}, "notes_on_the_results": {"notes": ["r²SCAN's gap with the coupling, 0.90 eV, is well under HSE06's with spin–orbit coupling, 1.64, which can make the spin splittings many times too large.", "Without the coupling, neither edge is a threefold level that lies clear of the other bands, so no split-off energy is given.", "Spins at the valence edge: the band's two branches lie 18 meV apart. The edge lies 0.041 Å⁻¹ from the zone-boundary point k = (0, 0, 0.5), where time reversal makes them meet, and 5.9 meV higher than the band there. Near that point they part by 2αk, with a linear coefficient α of 0.24 eV Å roughly along [1 0 0] and next to nothing across it. The spins keep mostly to one axis, along [2 0 −3]. Their component along it makes up 99% of their squared length, with each direction of k weighted by its splitting squared. Rashba's pattern makes up 47% of the spins' squared length, with the same weights.", "Spins at the conduction edge: the band's two branches lie 22 meV apart. The edge lies 0.185 Å⁻¹ from the zone-boundary point k = (0, 0, 0.5), where time reversal makes them meet, and 116 meV lower than the band there. That is more than the splitting, so the edge has been moved by something else, and no linear coefficient describes it. Close to that point the band's branches part by 2αk, with α of 0.44 eV Å roughly along [1 0 0] and 0.08 across it, which doesn't count as the edge's.", "The remaining notes are on the crystal's structure and ground state.", "The crystal's relaxation moved far from the starting structure."]}, "run_times": {"this_property": ["r²SCAN+SOC single point with band energies (16 atoms, 48 k-points, with a search for the band edges over many further k-points): 2.1 min on 16 vCPUs (AMD EPYC)."]}}